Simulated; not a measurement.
{"formula": "PbHfBr6", "space_group": "C2/m", "property": "refractive index and optical absorption", "method": {"name": "r²SCAN+rVV10 by independent particles, moved to HSE06's gap, without excitons, local fields, phonons or spin–orbit coupling", "program": "dft", "known_error": "In our tests on 54 crystals with direct gaps over 1.2 eV, it missed the refractive index measured below the gap by 3% on average, while Abbe numbers were about a quarter too high, and absorption near the edge was often only half the measured."}, "notes": ["Local fields would lower the index and the absorption most for light polarised perpendicular to its layers. In our tests on four layered semiconductors, that index less the one within the layers was 0.2 to 0.6 too high, so a large birefringence may be half the real one, and a small one many times too small or of the wrong sign. If p, d or f levels of Pb form a band edge, spin–orbit coupling mixes them, which can shrink the spread between polarisations.", "The onsets share the error of HSE06's gap. In our tests on ten halides of Tl or Pb, HSE06 without spin–orbit coupling missed the measured gap by 0.3 eV on average, either way.", "In our tests on five halides of Tl or Pb, HSE06's gap with the coupling was 0.4 to 1.0 eV narrower than the measured one.", "Coordinates of k are in the reciprocal axes of the conventional cell.", "The remaining notes are on the crystal's structure and ground state.", "The gap of a halide in r²SCAN+rVV10 is typically 25 to 35% too narrow, by our tests.", "With spin–orbit coupling a gap in r²SCAN+rVV10 is usually too narrow, so it needn't be nearer the real one than the gap without."], "caution": "Some of these results are doubtful; see the notes after them.", "values": {"refractive_index_at_long_wavelengths": 2.13, "electronic_permittivity": 4.52, "refractive_index_at_589_nm": 2.23, "refractive_index_at_589_nm_by_polarisation": {"along b": 2.11, "at 20° from c": 2.26, "at 37° from a": 2.32}, "birefringence_at_long_wavelengths": 0.153, "birefringence_at_589_nm": 0.201, "abbe_number": 14, "onset_of_direct_absorption_at_1_per_μm_eV": 3.74, "onset_above_band_gap_eV": 0.0, "onset_of_direct_absorption_at_10_per_μm_eV": 3.85, "direct_absorption_at_589_nm_per_μm": 0, "efficiency_of_an_ideal_solar_cell_0.5_μm_thick_by_direct_absorption_percent": 0.4}, "structure": {"cell": {"a": 7.058, "b": 11.395, "c": 6.878, "beta": 106.67}, "sites": [["Pb", "2a", 0, 0, 0], ["Hf", "2d", 0, 0.5, 0.5], ["Br", "4i", 0.2489, 0, 0.7109], ["Br", "8j", 0.205, 0.3354, 0.7339]], "relaxed_in": "r²SCAN+rVV10", "starting_structure": "a calculated one from the Alexandria database"}, "ground_state": {"method": "r²SCAN+rVV10", "program": "dft", "energy_above_hull_meV_per_atom": 31, "magnetic_order": "none"}, "notes_on_the_results": {"notes": ["Every transition is moved up by 0.57 eV, which makes the least direct gap 3.74 eV, as in HSE06. That is also its band gap.", "The transition across r²SCAN+rVV10's least direct gap, at the zone-boundary point k = (0.5, 0.5, 0), is allowed: its Kane energy 2|p|²/m is 1.80 eV, as a mean over polarisations.", "Some polarisation reaches 1 per μm at 3.74 eV, and at 4.19 eV all of them do, a spread of 0.45 eV. The first polarisation lies nearly perpendicular to the bc plane and the last along b, 90° apart.", "Up to 11 eV, the mean ε₂, smoothed by 0.1 eV, has a peak of 7.1 at 5.2 eV.", "Spin–orbit coupling, which is left out, narrows the least direct gap by 0.54 eV, and may move the onsets by as much."]}, "run_times": {"this_property": ["HSE06 single point with band energies (8 atoms, 3×3×3 k-mesh, bands at 11 k-points): 25 s on 16 vCPUs (Intel Xeon).", "r²SCAN+rVV10 single point with independent-particle optics (8 atoms, 64 k-points, 92 bands, k·p interpolation between the k-points): 99 s on 4 vCPUs (Intel Xeon).", "r²SCAN+rVV10 single point with independent-particle optics (8 atoms, 64 k-points, 1 k-point for the optics, 25 empty bands): 54 s on 4 vCPUs (Intel Xeon).", "Together these used 17 vCPU-minutes."]}}